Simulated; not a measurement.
{"formula": "La2O3", "space_group": "Ia-3", "property": "a dopant's or impurity's charge states, levels and formation energy", "of": {"defect": "Ir on La's site", "site": ["La", "24d", 0.2789, 0, 0.25]}, "series": ["Guests on La's site in La2O3 (Ia-3)", "Ir on La's site in different crystals"], "results": {"r²SCAN": {"method": {"name": "r²SCAN supercell at one k-point, searched from several starting structures in PBEsol, corrected for its size, and set against HSE06's band edges", "program": "VASP 6.6.1 for the supercells and the alignment of the band edges, and our DFT code for the host's permittivities, gap in HSE06 and competing phases, with our own scripts for the search, the relaxations and the size correction", "known_error": "As it's run here, against 33 measured levels of 4d and 5d metals on a site (21 in Si or Ge), this method was 0.18 eV off on average, or 14% of the gap (35% at worst), and mostly too high, where guessing mid-gap is 26% off. Any that it didn't find in the gap (5) count as at its edge. That passed our mark. The tests of the method as it's run here weren't blind: the calculation, and our rules for which values count, were refined after results on those cases had been seen, though nothing was fitted to them. Formation energies were checked only for 8 interstitial 3d metals in Si, and were 0.43 eV (16%) from measured ones on average, and mostly too low.", "formation_energies": "They are VASP's, all lowered by 0.23 eV, which is our DFT code's difference from it on single points at a charge of 0, each with its own elements. That is because VASP's PAW files here are lighter. At a charge of +5 the shifted energy still lies about 0.38 eV above our DFT code's."}, "values": {"host_band_gap_in_HSE06_eV": 4.92, "stable_charges": null, "transition_levels": [{"charges": "+5/+4", "above_valence_band_eV": 0.07, "below_conduction_band_eV": 4.85}, {"charges": "+4/+3", "above_valence_band_eV": 0.57, "below_conduction_band_eV": 4.36}, {"charges": "+3/+2", "above_valence_band_eV": 1.58, "below_conduction_band_eV": 3.34}, {"charges": "+2/+1", "above_valence_band_eV": 1.97, "below_conduction_band_eV": 2.95}, {"charges": "+1/0", "above_valence_band_eV": 2.37, "below_conduction_band_eV": 2.56}, {"charges": "0/-1", "above_valence_band_eV": 3.04, "below_conduction_band_eV": 1.88}, {"charges": "-1/-2", "above_valence_band_eV": null, "below_conduction_band_eV": null}, {"charges": "-2/-3", "above_valence_band_eV": null, "below_conduction_band_eV": null}, {"charges": "-3/-4", "above_valence_band_eV": 4.08, "below_conduction_band_eV": 0.84}], "formation_energy_with_fermi_level_at_valence_band_top_eV": {"+6": -3.86, "+5": -4.01, "+4": -3.93, "+3": -3.37, "+2": -1.78, "+1": 0.19, "0": 2.56, "-1": 5.6, "-2": null, "-3": 12.18, "-4": 16.27}, "formation_energy_with_fermi_level_in_mid_gap_eV": 2.56, "growth_for_these_energies": {"favours_the_defect": "most", "chemical_potentials_from_elements_at_0_K_eV": {"Ir": 0.0, "La": -6.74}, "in_equilibrium_with": ["elemental Ir", "solid La₅Ir₂O₁₂ from Alexandria"]}, "unpaired_electrons": {"+5": 1, "+4": 2, "+3": 3, "+2": 2, "+1": 3, "0": 2, "-1": 1, "-2": 0, "-3": 1, "-4": 0}, "capture_of_a_carrier": {"charge_before": 1, "captures": "electron", "zero_phonon_line_eV": 2.56, "mean_phonon_energy_meV": 65, "huang_rhys_factor": 14.3, "classical_barrier_to_nonradiative_capture_eV": 0.71, "emission_peak_if_radiative_eV": 1.62, "emission_width_at_300_K_eV": 0.63}}, "bader_charges": {"method": "Bader's partition of r²SCAN's density in our DFT code, on VASP's structures and spins, in units of e. They are usually much smaller than formal charges.", "by_the_cell's_charge": {"+5": {"guest": 2.47, "atom_that_it_replaces": 2.1, "nearest_neighbours": [{"element": "O", "count": 6, "mean_charge": -1.01, "in_the_perfect_crystal": -1.4}]}, "+4": {"guest": 2.36, "atom_that_it_replaces": 2.1, "nearest_neighbours": [{"element": "O", "count": 6, "mean_charge": -1.06, "in_the_perfect_crystal": -1.4}]}, "+3": {"guest": 2.23, "atom_that_it_replaces": 2.1, "nearest_neighbours": [{"element": "O", "count": 6, "mean_charge": -1.14, "in_the_perfect_crystal": -1.4}]}, "+2": {"guest": 1.98, "atom_that_it_replaces": 2.1, "nearest_neighbours": [{"element": "O", "count": 6, "mean_charge": -1.19, "in_the_perfect_crystal": -1.4}]}, "+1": {"guest": 1.53, "atom_that_it_replaces": 2.1, "nearest_neighbours": [{"element": "O", "count": 4, "mean_charge": -1.15, "in_the_perfect_crystal": -1.4}]}, "0": {"guest": 1.2, "atom_that_it_replaces": 2.1, "nearest_neighbours": [{"element": "O", "count": 4, "mean_charge": -1.22, "in_the_perfect_crystal": -1.4}]}, "−1": {"guest": 0.82, "atom_that_it_replaces": 2.1, "nearest_neighbours": [{"element": "O", "count": 4, "mean_charge": -1.27, "in_the_perfect_crystal": -1.4}]}, "−3": {"guest": -0.14, "atom_that_it_replaces": 2.1, "nearest_neighbours": [{"element": "O", "count": 2, "mean_charge": -1.26, "in_the_perfect_crystal": -1.4}]}, "−4": {"guest": -0.52, "atom_that_it_replaces": 2.1, "nearest_neighbours": [{"element": "O", "count": 2, "mean_charge": -1.28, "in_the_perfect_crystal": -1.4}]}}}, "second_code": {"method": "Our DFT code repeated the stable states in r²SCAN as single points on VASP's structures and spins, with its own PAW files and its own energies of the elements. It then searched each for a lower electronic state, with the spin free and the atoms held. The structures, the band edges, any change in a larger supercell and any hydrogen-like estimate are taken from the first calculation, so those aren't checked.", "levels_above_valence_band": {"(+5/+4)": {"VASP_eV": 0.07, "dft_eV": 0.15, "difference_as_percent_of_the_gap": 1.6}, "(+4/+3)": {"VASP_eV": 0.57, "dft_eV": 0.68, "difference_as_percent_of_the_gap": 2.4}, "(+3/+2)": {"VASP_eV": 1.58, "dft_eV": 1.67, "difference_as_percent_of_the_gap": 1.7}, "(+2/+1)": {"VASP_eV": 1.97, "difference_as_percent_of_the_gap": 1.1}, "(+1/0)": {"VASP_eV": 2.37, "dft_eV": 2.42, "difference_as_percent_of_the_gap": 1.0}, "(0/−1)": {"VASP_eV": 3.04, "dft_eV": 3.11, "difference_as_percent_of_the_gap": 1.4}, "(−3/−4)": {"VASP_eV": 4.08, "dft_eV": 4.1, "difference_as_percent_of_the_gap": 0.3}}, "formation_energy_from_the_elements_in_mid_gap": {"VASP_eV": 9.53, "dft_eV": 9.29, "difference_as_percent": -2.4}, "search_by_charge": {"+5": "It found no state more than 0.05 eV lower.", "+4": "It found no state more than 0.05 eV lower.", "+3": "It found no state more than 0.05 eV lower.", "+2": "It found no state more than 0.05 eV lower.", "+1": "It found no state more than 0.05 eV lower.", "0": "It found no state more than 0.05 eV lower.", "−1": "It found no state more than 0.05 eV lower.", "−3": "It found no state more than 0.05 eV lower.", "−4": "It found no state more than 0.05 eV lower."}}, "g0w0": {"method": "Our DFT code ran G₀W₀ from r²SCAN, without spin–orbit coupling, on the host's own cell, with a k-mesh of 2×2×2, and on the defect's closed shells, with the supercell's 80 sites and one k-point. A closed shell's quasiparticle gives the level with the atoms held, and our own code corrects that for the cell's size, taking its charge as a point. VASP's energy of the relaxation that follows is added where an electron leaves, and subtracted where one arrives. A level that takes several electrons at once is the mean of its steps. These levels weren't converged in the cell's size or checked against measurements, and a d or f level can depend strongly on the functional from which G₀W₀ starts.", "host's_gap_eV": 5.26, "levels": {"(−3/−4)": {"r²SCAN's_level_as_percent_of_HSE06's_gap": 83, "G₀W₀'s_level_above_its_valence_band_eV": 4.39, "as_percent_of_its_gap": 84, "steps": [{"from_charge": -4, "to_charge": -3, "G₀W₀'s_level_with_the_atoms_held_eV": 3.47}]}}}}, "HSE06": {"method": {"name": "HSE06 supercell at one k-point, with the atoms relaxed from where r²SCAN left them after a search in PBEsol, and also from where the other hybrid did, and from its own state with a further hole, and corrected for its size", "program": "Our DFT code, after the semilocal runs in VASP 6.6.1, with our own scripts for the search, the relaxations and the size correction", "known_error": "As it's run here, against 33 measured levels of 4d and 5d metals on a site (21 in Si or Ge), this method was 0.12 eV off on average, or 10% of the gap (32% at worst), and mostly too high, where guessing mid-gap is 26% off. Any that it didn't find in the gap (6) count as at its edge. That passed our mark. The tests of the method as it's run here weren't blind: the calculation, and our rules for which values count, were refined after results on those cases had been seen, though nothing was fitted to them."}, "values": {"host_band_gap_eV": 4.94, "stable_charges": null, "transition_levels": [{"charges": "+4/+3", "above_valence_band_eV": 0.45, "below_conduction_band_eV": 4.5}, {"charges": "+3/+2", "above_valence_band_eV": 1.44, "below_conduction_band_eV": 3.5}, {"charges": "+2/+1", "above_valence_band_eV": 1.84, "below_conduction_band_eV": 3.11}, {"charges": "+1/0", "above_valence_band_eV": 2.3, "below_conduction_band_eV": 2.64}, {"charges": "0/-1", "above_valence_band_eV": 3.16, "below_conduction_band_eV": 1.79}, {"charges": "-1/-3", "above_valence_band_eV": null, "below_conduction_band_eV": null}, {"charges": "-3/-4", "above_valence_band_eV": 4.24, "below_conduction_band_eV": 0.7}], "capture_of_a_carrier": {"charge_before": 1, "captures": "electron", "zero_phonon_line_eV": 2.64, "relaxation_energy_eV": 1.07, "mean_phonon_energy_meV": 68, "huang_rhys_factor": 15.9, "classical_barrier_to_nonradiative_capture_eV": 0.57, "emission_peak_if_radiative_eV": 1.57, "emission_width_at_300_K_eV": 0.68}}}, "DD-RSH-CAM": {"method": {"name": "DD-RSH-CAM supercell at one k-point, with the atoms relaxed from where r²SCAN left them after a search in PBEsol, and also from where the other hybrid did, and from its own state with a further hole, and corrected for its size", "program": "Our DFT code, after the semilocal runs in VASP 6.6.1, with our own scripts for the search, the relaxations and the size correction", "known_error": "As it's run here, against 31 measured levels of 4d and 5d metals on a site (21 in Si or Ge), this method was 0.17 eV off on average, or 13% of the gap (32% at worst), and mostly too high, where guessing mid-gap is 25% off. Any that it didn't find in the gap (6) count as at its edge. That passed our mark. It gave no value for 2 more. The tests of the method as it's run here weren't blind: the calculation, and our rules for which values count, were refined after results on those cases had been seen, though nothing was fitted to them."}, "values": {"host_band_gap_eV": 6.22, "stable_charges": null, "transition_levels": [{"charges": "+5/+4", "above_valence_band_eV": 0.6, "below_conduction_band_eV": 5.61}, {"charges": "+4/+3", "above_valence_band_eV": 1.35, "below_conduction_band_eV": 4.86}, {"charges": "+3/+2", "above_valence_band_eV": 2.17, "below_conduction_band_eV": 4.05}, {"charges": "+2/+1", "above_valence_band_eV": 2.4, "below_conduction_band_eV": 3.82}, {"charges": "+1/0", "above_valence_band_eV": 3.15, "below_conduction_band_eV": 3.06}, {"charges": "0/-1", "above_valence_band_eV": 4.08, "below_conduction_band_eV": 2.14}, {"charges": "-1/-3", "above_valence_band_eV": null, "below_conduction_band_eV": null}, {"charges": "-3/-4", "above_valence_band_eV": 5.34, "below_conduction_band_eV": 0.88}], "capture_of_a_carrier": {"charge_before": 0, "captures": "hole", "zero_phonon_line_eV": 3.15, "relaxation_energy_eV": 1.15, "mean_phonon_energy_meV": 66, "huang_rhys_factor": 17.5, "classical_barrier_to_nonradiative_capture_eV": 0.87, "emission_peak_if_radiative_eV": 2.0, "emission_width_at_300_K_eV": 0.7}}}}, "formation_energy_from_the_elements_in_mid_gap": {"about": "The guest comes from its element at 0 K, and any atom that it replaces returns to its own, so no compound limits their chemical potentials. The Fermi level is in the middle of HSE06's gap, and each method has its own lowest charge there. The elements have r²SCAN's structures and magnetic orders in each method, but for weak moments and moves worth under 0.05 eV, and any change that r²SCAN found in a larger supercell is added in each, unless the notes on HSE06 say otherwise. Unless it's noted otherwise, the r²SCAN and rev-vdW-DF2 values are VASP's, shifted by our DFT code's difference from it on single points in r²SCAN. The HSE06 value comes from the same code and supercells as its levels, with no dispersion forces. The rev-vdW-DF2 value comes from single points in VASP on r²SCAN's structures and spins, at each charge within 0.5 eV of the lowest in r²SCAN. HSE06's and rev-vdW-DF2's formation energies haven't been checked against measurements. The shift of VASP's values is 0.23 eV downwards.", "r²SCAN": {"program": "VASP, shifted towards our DFT code", "charge": 0, "energy_eV": 9.29}, "HSE06": {"no_value": "It isn't settled in this method."}, "rev-vdW-DF2": {"program": "VASP, shifted towards our DFT code", "charge": 0, "energy_eV": 9.3}, "agreement": {"on_the_sign": "they agree", "spread_eV": 0.01, "spread_as_percent_of_the_mean_size": 0}}, "explaining_quantities": {"about": "These are for the first supercell, and the charges that came out stable, except those whose energy is only an estimate. Each functional relaxes from the last one's structure, and stops once it's predicted to gain under 8 meV more (16 in r²SCAN, after its first step), so distances may be a few hundredths of an Å off its own minimum, or still the last one's. One k-point can split bonds that should be equal, by as much as 6% for a soft centre in a narrow gap, and so a splitting of that size doesn't show a real distortion. A guest's move off its site may be false too. Orbitals are Kohn–Sham ones at the supercell's one k-point, which misses the band edges, and count from that functional's own valence-band top with no correction for the cell's charge, so they aren't transition levels. The nearest atoms needn't all be bonded.", "host_band_edges_on_r²SCAN's_structure_with_the_mean_potentials_aligned": {"r²SCAN": {"valence_band_top_eV": 0.0, "conduction_band_bottom_eV": 3.9}, "HSE06": {"valence_band_top_eV": -0.68, "conduction_band_bottom_eV": 4.25}}, "host_static_permittivity_in_r²SCAN_principal_values": [17.3, 17.3, 17.3], "r²SCAN": {"moments_and_shares": "within VASP's atomic spheres", "nearest_atoms_of_the_replaced_atom_Å": {"O": [2.42, 2.42, 2.42, 2.42, 2.5, 2.5]}, "by_charge": {"+5": {"is_settled": false, "nearest_atoms_Å": {"O": [1.85, 1.85, 1.9, 1.9, 2.01, 2.01]}, "guest_off_its_site_Å": 0.03, "largest_move_of_a_host_atom_Å": 0.73, "the_cell's_moment_μB": 1, "moment_on_the_guest_μB": 0.58, "highest_filled_orbital": {"eV": -0.1, "percent_on_the_guest": 1}, "lowest_empty_orbital": {"eV": 0.01, "percent_on_the_guest": 36}}, "+4": {"is_settled": false, "nearest_atoms_Å": {"O": [1.88, 1.88, 1.91, 1.91, 2.05, 2.05]}, "guest_off_its_site_Å": 0.03, "largest_move_of_a_host_atom_Å": 0.65, "the_cell's_moment_μB": 2, "moment_on_the_guest_μB": 1.02, "highest_filled_orbital": {"eV": -0.07, "percent_on_the_guest": 29}, "lowest_empty_orbital": {"eV": 0.48, "percent_on_the_guest": 46}}, "+3": {"is_settled": false, "nearest_atoms_Å": {"O": [2.05, 2.05]}, "guest_off_its_site_Å": 0.07, "largest_move_of_a_host_atom_Å": 0.63, "the_cell's_moment_μB": 3, "moment_on_the_guest_μB": 1.62, "highest_filled_orbital": {"eV": 0.38, "percent_on_the_guest": 42}, "lowest_empty_orbital": {"eV": 1.34, "percent_on_the_guest": 60}}, "+2": {"is_settled": false, "nearest_atoms_Å": {"O": [1.94, 1.94, 2.17, 2.17]}, "guest_off_its_site_Å": 0.05, "largest_move_of_a_host_atom_Å": 0.65, "the_cell's_moment_μB": 2, "moment_on_the_guest_μB": 1.21, "highest_filled_orbital": {"eV": 1.17, "percent_on_the_guest": 61}, "lowest_empty_orbital": {"eV": 1.9, "percent_on_the_guest": 65}}, "+1": {"is_settled": false, "nearest_atoms_Å": {"O": [1.9, 1.93, 1.93], "La": [3.55, 3.57]}, "guest_off_its_site_Å": 0.83, "largest_move_of_a_host_atom_Å": 0.77, "the_cell's_moment_μB": 3, "moment_on_the_guest_μB": 1.8, "highest_filled_orbital": {"eV": 0.51, "percent_on_the_guest": 50}, "lowest_empty_orbital": {"eV": 1.9, "percent_on_the_guest": 66}}, "0": {"is_settled": false, "nearest_atoms_Å": {"O": [1.89, 1.99, 2.05], "La": [3.42, 3.43]}, "guest_off_its_site_Å": 0.99, "largest_move_of_a_host_atom_Å": 0.86, "the_cell's_moment_μB": 2, "moment_on_the_guest_μB": 1.32, "highest_filled_orbital": {"eV": 1.62, "percent_on_the_guest": 69}, "lowest_empty_orbital": {"eV": 2.56, "percent_on_the_guest": 69}}, "-1": {"is_settled": false, "nearest_atoms_Å": {"O": [2.06, 2.06, 2.15], "La": [3.38, 3.42]}, "guest_off_its_site_Å": 0.95, "largest_move_of_a_host_atom_Å": 0.56, "the_cell's_moment_μB": 1, "moment_on_the_guest_μB": 0.78, "highest_filled_orbital": {"eV": 2.12, "percent_on_the_guest": 74}, "lowest_empty_orbital": {"eV": 2.99, "percent_on_the_guest": 75}}, "-3": {"is_settled": false, "nearest_atoms_Å": {"La": [3.16, 3.16, 3.22, 3.22]}, "guest_off_its_site_Å": 1.67, "largest_move_of_a_host_atom_Å": 0.49, "the_cell's_moment_μB": 1, "moment_on_the_guest_μB": 0.8, "highest_filled_orbital": {"eV": 2.34, "percent_on_the_guest": 73}, "lowest_empty_orbital": {"eV": 3.19, "percent_on_the_guest": 76}}, "-4": {"is_settled": false, "nearest_atoms_Å": {"La": [3.02, 3.02, 3.08, 3.08]}, "guest_off_its_site_Å": 1.86, "largest_move_of_a_host_atom_Å": 0.48, "the_cell's_moment_μB": 0, "highest_filled_orbital": {"eV": 2.57, "percent_on_the_guest": 75}, "lowest_empty_orbital": {"eV": 4.17, "percent_on_the_guest": 10}}}}, "HSE06": {"moments_and_shares": "Hirshfeld's and Voronoi's, in our DFT code", "nearest_atoms_of_the_replaced_atom_Å": {"O": [2.42, 2.42, 2.42, 2.43, 2.5, 2.5]}, "by_charge": {"+4": {"is_settled": false, "nearest_atoms_Å": {"O": [1.83, 1.83, 1.88, 1.88, 2.04, 2.04]}, "guest_off_its_site_Å": 0.02, "largest_move_of_a_host_atom_Å": 0.66, "the_cell's_moment_μB": 2, "moment_on_the_guest_μB": 1.04, "highest_filled_orbital": {"eV": -0.08, "percent_on_the_guest": 16}, "lowest_empty_orbital": {"eV": 1.77, "percent_on_the_guest": 40}}, "+3": {"is_settled": false, "nearest_atoms_Å": {"O": [1.92, 1.92, 1.94, 1.94]}, "guest_off_its_site_Å": 0.07, "largest_move_of_a_host_atom_Å": 0.65, "the_cell's_moment_μB": 3, "moment_on_the_guest_μB": 1.67, "highest_filled_orbital": {"eV": 0.36, "percent_on_the_guest": 31}, "lowest_empty_orbital": {"eV": 2.54, "percent_on_the_guest": 51}}, "+2": {"is_settled": false, "nearest_atoms_Å": {"O": [1.92, 1.92, 2.15, 2.16]}, "guest_off_its_site_Å": 0.04, "largest_move_of_a_host_atom_Å": 0.68, "the_cell's_moment_μB": 2, "moment_on_the_guest_μB": 1.23, "highest_filled_orbital": {"eV": 1.15, "percent_on_the_guest": 48}, "lowest_empty_orbital": {"eV": 3.28, "percent_on_the_guest": 54}}, "+1": {"is_settled": false, "nearest_atoms_Å": {"O": [1.88, 1.91, 1.92], "La": [3.54, 3.56]}, "guest_off_its_site_Å": 0.86, "largest_move_of_a_host_atom_Å": 0.82, "the_cell's_moment_μB": 3, "moment_on_the_guest_μB": 1.84, "highest_filled_orbital": {"eV": 0.5, "percent_on_the_guest": 38}, "lowest_empty_orbital": {"eV": 3.21, "percent_on_the_guest": 58}}, "0": {"is_settled": false, "nearest_atoms_Å": {"O": [1.87, 1.97, 2.01, 2.04], "La": [3.42, 3.44]}, "guest_off_its_site_Å": 1.01, "largest_move_of_a_host_atom_Å": 0.87, "the_cell's_moment_μB": 2, "moment_on_the_guest_μB": 1.34, "highest_filled_orbital": {"eV": 1.58, "percent_on_the_guest": 58}, "lowest_empty_orbital": {"eV": 3.97, "percent_on_the_guest": 58}}, "-1": {"is_settled": false, "nearest_atoms_Å": {"O": [2.01, 2.05, 2.07, 2.14], "La": [3.38, 3.43]}, "guest_off_its_site_Å": 0.96, "largest_move_of_a_host_atom_Å": 0.54, "the_cell's_moment_μB": 1, "moment_on_the_guest_μB": 0.79, "highest_filled_orbital": {"eV": 2.13, "percent_on_the_guest": 64}, "lowest_empty_orbital": {"eV": 4.46, "percent_on_the_guest": 65}}, "-3": {"is_settled": false, "nearest_atoms_Å": {"La": [3.16, 3.16, 3.22, 3.22]}, "guest_off_its_site_Å": 1.69, "largest_move_of_a_host_atom_Å": 0.5, "the_cell's_moment_μB": 1, "moment_on_the_guest_μB": 0.8, "highest_filled_orbital": {"eV": 2.46, "percent_on_the_guest": 64}, "lowest_empty_orbital": {"eV": 4.68, "percent_on_the_guest": 64}}, "-4": {"is_settled": false, "nearest_atoms_Å": {"La": [3.01, 3.01, 3.08, 3.08]}, "guest_off_its_site_Å": 1.88, "largest_move_of_a_host_atom_Å": 0.5, "the_cell's_moment_μB": 0, "highest_filled_orbital": {"eV": 2.78, "percent_on_the_guest": 66}, "lowest_empty_orbital": {"eV": 5.15, "percent_on_the_guest": 18}}}}, "DD-RSH-CAM": {"moments_and_shares": "Hirshfeld's and Voronoi's, in our DFT code", "nearest_atoms_of_the_replaced_atom_Å": {"O": [2.41, 2.41, 2.43, 2.43, 2.49, 2.49]}, "by_charge": {"+5": {"is_settled": false, "nearest_atoms_Å": {"O": [1.86, 1.86, 1.9, 1.93, 1.97]}, "guest_off_its_site_Å": 0.13, "largest_move_of_a_host_atom_Å": 0.89, "the_cell's_moment_μB": 3, "moment_on_the_guest_μB": 1.4, "highest_filled_orbital": {"eV": -0.1, "percent_on_the_guest": 0}, "lowest_empty_orbital": {"eV": 3.33, "percent_on_the_guest": 3}}, "+4": {"is_settled": false, "nearest_atoms_Å": {"O": [1.86, 1.89, 1.9, 1.94, 2.0]}, "guest_off_its_site_Å": 0.21, "largest_move_of_a_host_atom_Å": 1.04, "the_cell's_moment_μB": 4, "moment_on_the_guest_μB": 1.72, "highest_filled_orbital": {"eV": -0.07, "percent_on_the_guest": 0}, "lowest_empty_orbital": {"eV": 3.71, "percent_on_the_guest": 22}}, "+3": {"is_settled": false, "nearest_atoms_Å": {"O": [1.89, 1.89, 1.92, 1.92, 2.01, 2.01]}, "guest_off_its_site_Å": 0.07, "largest_move_of_a_host_atom_Å": 0.67, "the_cell's_moment_μB": 3, "moment_on_the_guest_μB": 1.79, "highest_filled_orbital": {"eV": 0.13, "percent_on_the_guest": 25}, "lowest_empty_orbital": {"eV": 4.14, "percent_on_the_guest": 54}}, "+2": {"is_settled": false, "nearest_atoms_Å": {"O": [1.89, 1.89, 2.01, 2.01, 2.14, 2.14]}, "guest_off_its_site_Å": 0.03, "largest_move_of_a_host_atom_Å": 0.7, "the_cell's_moment_μB": 2, "moment_on_the_guest_μB": 1.32, "highest_filled_orbital": {"eV": 1.07, "percent_on_the_guest": 45}, "lowest_empty_orbital": {"eV": 4.96, "percent_on_the_guest": 55}}, "+1": {"is_settled": false, "nearest_atoms_Å": {"O": [1.85, 1.89, 1.9, 1.93], "La": [3.52, 3.55]}, "guest_off_its_site_Å": 0.89, "largest_move_of_a_host_atom_Å": 0.89, "the_cell's_moment_μB": 3, "moment_on_the_guest_μB": 1.92, "highest_filled_orbital": {"eV": 0.19, "percent_on_the_guest": 32}, "lowest_empty_orbital": {"eV": 4.91, "percent_on_the_guest": 59}}, "0": {"is_settled": false, "nearest_atoms_Å": {"O": [1.86, 2.01], "La": [3.43, 3.45]}, "guest_off_its_site_Å": 1.01, "largest_move_of_a_host_atom_Å": 0.92, "the_cell's_moment_μB": 2, "moment_on_the_guest_μB": 1.42, "highest_filled_orbital": {"eV": 1.56, "percent_on_the_guest": 57}, "lowest_empty_orbital": {"eV": 5.72, "percent_on_the_guest": 57}}, "-1": {"is_settled": false, "nearest_atoms_Å": {"O": [2.0, 2.04, 2.12, 2.15], "La": [3.46, 3.5]}, "guest_off_its_site_Å": 0.91, "largest_move_of_a_host_atom_Å": 0.58, "the_cell's_moment_μB": 1, "moment_on_the_guest_μB": 0.85, "highest_filled_orbital": {"eV": 2.15, "percent_on_the_guest": 62}, "lowest_empty_orbital": {"eV": 6.37, "percent_on_the_guest": 62}}, "-3": {"is_settled": false, "nearest_atoms_Å": {"La": [3.16, 3.16, 3.23, 3.23]}, "guest_off_its_site_Å": 1.68, "largest_move_of_a_host_atom_Å": 0.53, "the_cell's_moment_μB": 1, "moment_on_the_guest_μB": 0.85, "highest_filled_orbital": {"eV": 2.56, "percent_on_the_guest": 65}, "lowest_empty_orbital": {"eV": 6.41, "percent_on_the_guest": 19}}, "-4": {"is_settled": false, "nearest_atoms_Å": {"La": [3.01, 3.01, 3.08, 3.08]}, "guest_off_its_site_Å": 1.88, "largest_move_of_a_host_atom_Å": 0.53, "the_cell's_moment_μB": 0, "highest_filled_orbital": {"eV": 2.98, "percent_on_the_guest": 68}, "lowest_empty_orbital": {"eV": 6.44, "percent_on_the_guest": 18}}}}}, "structure": {"host": {"relaxed_in": "r²SCAN", "relaxed_by": "our DFT code", "cell": {"a": 11.379}, "sites": [["La", "8a", 0, 0, 0], ["La", "24d", 0.2789, 0, 0.25], ["O", "48e", 0.102, 0.1393, 0.6285]], "starting_structure": "a calculated one from the Materials Project"}, "defect_in_r²SCAN": {"supercell_vectors_Å": [[0.0, 0.0, -11.379], [0.0, 11.379, 0.0], [11.379, 0.0, 0.0]], "the_16_nearest_atoms_from_the_guest_by_charge_Å": {"+5, not settled": [["O", 0.31, -1.26, 1.32], ["O", 0.32, 1.26, -1.32], ["O", -1.38, -0.9, -0.94], ["O", -1.38, 0.91, 0.94], ["O", 1.26, 1.14, 1.08], ["O", 1.26, -1.14, -1.08], ["La", -0.31, -2.49, -2.82], ["La", -0.31, 2.49, 2.83], ["La", 2.52, -2.86, 0.32], ["La", 2.53, 2.86, -0.31], ["La", 2.58, 0.03, -2.89], ["La", 2.58, -0.03, 2.89], ["O", 3.92, -1.19, 1.28], ["O", 3.92, 1.19, -1.27], ["La", -3.2, 0.08, -2.86], ["La", -3.2, -0.08, 2.87]], "+4, not settled": [["O", 0.4, -1.26, 1.34], ["O", 0.41, 1.26, -1.34], ["O", -1.4, -0.91, -0.95], ["O", -1.39, 0.91, 0.94], ["O", 1.25, -1.19, -1.11], ["O", 1.25, 1.19, 1.12], ["La", -0.3, -2.47, -2.81], ["La", -0.3, 2.47, 2.81], ["La", 2.51, -2.86, 0.32], ["La", 2.51, 2.85, -0.32], ["La", 2.57, 0.02, -2.87], ["La", 2.57, -0.02, 2.87], ["La", -3.19, 0.09, -2.86], ["La", -3.19, -0.09, 2.86], ["O", 3.92, -1.19, 1.27], ["O", 3.93, 1.19, -1.27]], "+3, not settled": [["O", 0.33, -1.32, 1.4], ["O", 0.33, 1.32, -1.4], ["O", -1.42, -0.94, -0.97], ["O", -1.42, 0.95, 0.97], ["O", 1.25, -1.18, -1.11], ["O", 1.25, 1.18, 1.11], ["La", -0.34, -2.45, -2.78], ["La", -0.34, 2.45, 2.78], ["La", 2.45, 2.84, -0.33], ["La", 2.45, -2.85, 0.33], ["La", 2.5, 0.04, -2.86], ["La", 2.51, -0.04, 2.86], ["O", 3.89, -1.19, 1.27], ["O", 3.89, 1.19, -1.27], ["La", -3.19, 0.09, -2.83], ["La", -3.19, -0.09, 2.83]], "+2, not settled": [["O", 0.32, -1.31, 1.4], ["O", 0.33, 1.31, -1.4], ["O", -1.44, -1.0, -1.03], ["O", -1.44, 1.0, 1.02], ["O", 1.3, 1.27, 1.19], ["O", 1.3, -1.28, -1.18], ["La", -0.32, -2.45, -2.77], ["La", -0.32, 2.45, 2.77], ["La", 2.45, 2.82, -0.31], ["La", 2.45, -2.83, 0.31], ["La", 2.5, 0.03, -2.84], ["La", 2.5, -0.03, 2.84], ["La", -3.14, 0.09, -2.8], ["La", -3.14, -0.09, 2.8], ["La", -3.16, 2.82, 0.3], ["La", -3.16, -2.82, -0.3]], "+1, not settled": [["O", -1.05, 1.21, 1.01], ["O", -1.33, -0.19, -1.38], ["O", 1.16, -0.53, 1.45], ["O", 1.28, -0.83, -1.24], ["La", -0.05, -1.8, -3.06], ["La", 2.86, -2.12, 0.2], ["O", 1.49, 2.43, -2.16], ["O", 1.96, 2.64, 1.44], ["La", -2.87, -2.11, -0.47], ["La", -0.06, -2.46, 2.67], ["La", -2.84, 0.65, 2.72], ["La", 2.89, 0.84, 2.63], ["O", -1.73, -3.42, 1.21], ["O", 1.35, -3.74, 1.1], ["O", -1.31, -3.44, -1.86], ["O", -1.25, -0.76, 3.89]], "0, not settled": [["O", -1.02, 1.24, 1.0], ["O", 1.29, -0.84, -1.26], ["O", -1.32, -0.11, -1.53], ["O", 1.34, -0.49, 1.48], ["La", -2.76, -1.93, -0.54], ["La", 0.01, -2.28, 2.57], ["La", 2.9, -1.97, 0.15], ["La", -0.01, -1.65, -3.11], ["O", 2.04, 2.81, 1.38], ["O", 1.58, 2.59, -2.26], ["O", -1.68, -3.31, 1.15], ["La", -2.78, 0.79, 2.65], ["La", 2.93, 0.96, 2.55], ["O", 1.42, -3.64, 1.04], ["O", -1.24, -3.33, -1.93], ["O", -1.2, -0.62, 3.84]], "-1, not settled": [["O", -1.28, -0.15, -1.57], ["O", 1.36, -0.53, 1.46], ["O", -1.07, 1.48, 0.95], ["O", 1.4, -0.9, -1.36], ["La", -2.67, -1.98, -0.58], ["La", 0.04, -2.34, 2.5], ["La", 2.9, -2.03, 0.08], ["La", 0.06, -1.71, -3.11], ["O", 2.13, 2.73, 1.35], ["La", -2.65, 0.68, 2.53], ["O", 1.64, 2.52, -2.31], ["O", -1.65, -3.4, 1.09], ["La", 2.98, 0.87, 2.51], ["O", -1.14, -0.72, 3.81], ["La", 0.19, 3.21, 2.52], ["O", 1.44, -3.73, 0.98]], "-3, not settled": [["O", -0.05, -1.33, -1.43], ["O", -0.05, 1.33, 1.43], ["La", -1.47, -0.07, 2.79], ["La", -1.47, 0.07, -2.79], ["La", -1.5, 2.84, 0.28], ["La", -1.5, -2.84, -0.29], ["O", -2.77, -1.7, 1.41], ["O", -2.77, 1.7, -1.41], ["O", -3.09, 1.46, 1.7], ["O", -3.09, -1.45, -1.7], ["O", 2.87, 1.68, -2.03], ["O", 2.87, -1.68, 2.03], ["La", -3.98, 0.0, 0.0], ["La", 1.39, 2.53, 2.86], ["La", 1.39, -2.53, -2.86], ["O", 3.26, 1.9, 1.62]], "-4, not settled": [["O", 0.16, 1.37, 1.49], ["O", 0.16, -1.37, -1.49], ["La", -1.26, 0.06, -2.74], ["La", -1.27, -0.05, 2.74], ["La", -1.28, -2.79, -0.29], ["La", -1.28, 2.79, 0.29], ["O", -2.61, -1.74, 1.42], ["O", -2.62, 1.74, -1.42], ["O", -2.94, 1.47, 1.73], ["O", -2.94, -1.46, -1.74], ["La", -3.74, 0.0, 0.0], ["O", 3.07, 1.67, -2.02], ["O", 3.07, -1.67, 2.02], ["La", 1.57, 2.53, 2.86], ["La", 1.57, -2.53, -2.87], ["O", 3.46, -1.91, -1.62]]}}}, "notes": {"on all the methods": ["Charges from +6 to −4 were calculated, in a supercell of 80 atoms whose images lie 11.4 Å apart. There, at one mean-value k-point, away from Γ, VASP relaxed 232 defect structures with PBEsol, and then, with r²SCAN, the best at each charge that the defect held. A relaxation stops, often at its first step in the second functional, once it is predicted to gain under 4 meV more in the first or 8 meV in the second (16 after its first step), and that gain is counted. One that runs out of steps may have up to 50 meV left. The size correction (after Kumagai and Oba) uses a static permittivity of 17.3. Of the structures in PBEsol, 100 began from random distortions on the reported site, at charges of +6, +5, +4, +3, +2, +1, 0, −1, −2, −3 and −4, and two of these came to no usable end. Where PBEsol left other forms near the best there, the lowest few were relaxed in r²SCAN too. Last, 13 in PBEsol began from the best structure of a nearby charge. That stage, with its finds carried to nearby charges, lowered the first supercell's own state by 0.10 eV at −1. Each of two sites of La had its own search through the charges. The numbers here are for the site La2, on which the defect costs least in r²SCAN, to within 0.1 eV, in mid-gap.", "With r²SCAN, VASP also ran the states that are stable or nearly so in a larger supercell, of 160 atoms whose images lie 16.1 Å apart, but at a charge of +5, a carrier that was held in the first cell didn't stay localised there by our test, which can be too strict. So they all keep the first cell's energies, of which that state's is less sure than usual.", "The levels on the other site are only for information, and are from r²SCAN's energies, counted from HSE06's valence-band top. On La1 it costs 0.10 eV less in mid-gap, and has (+5/+4) at 0.05 eV; (+4/+3) at 0.25 eV; (+3/+2) at 1.56 eV; (+2/+1) at 2.06 eV; (+1/0) at 2.62 eV; (0/−3) at 3.36 eV; (−3/−4) at 4.24 eV.", "An electron that might trap itself beside it wasn't sought.", "Only the nearest neighbours are listed, so longer bonds may be left out.", "An element's sites are numbered in the order in which the structure lists them.", "Every value leaves out spin–orbit coupling, which in r²SCAN hardly changes the host's gap. It is strong in the 5d shell of Ir, so any level or spin that involves that shell is less sure.", "The host was relaxed with its symmetry kept. On a coarser k-mesh that both codes took, VASP's gap with the supercell's PAW files differs from our DFT code's in HSE06 by +0.018 eV (+0.4%), and in DD-RSH-CAM by −0.001 eV (+0.0%).", "DD-RSH-CAM's share of exact exchange comes from the electronic permittivity in r²SCAN, and wasn't made self-consistent. Fitted to the screening in the random-phase approximation on r²SCAN's bands, its inverse range is 1.35 Å⁻¹.", "The search can still miss a lower structure. In 91 settled defects of a random sample, twelve further random starting structures at each charge that they held lowered the least energy at some Fermi level by over 0.1 eV in 11, in r²SCAN's first supercell. The median of those falls was 0.4 eV (17% of the gap), and the largest 1.9 eV. Counting unstable charges too, 27 of 424 states fell by over 0.1 eV. This record's values include no such further random structures.", "At a charge of −1, the stage with random starts replaced the search's earlier state, for a gain of under 0.5 eV. That earlier state didn't go on to any larger supercell or hybrid, where it could be the lower. ", "To scale any error here, 0.1 eV is 2% of this crystal's gap in HSE06. The tests and other runs of ours that the methods' notes cite mostly used earlier builds of the programs."], "on r²SCAN": ["Aligned by the mean electrostatic potential, HSE06's valence-band top lies 0.67 eV below r²SCAN's, and its conduction-band bottom 0.35 eV above r²SCAN's, whose gap is 3.90 eV with the supercell's settings. Unless it is said below, a deep level stays put while those edges move, so its depth changes by that edge's shift.", "At a charge of 0, with two unpaired electrons and 70% of the atoms' spin on one Ir, it has 4 O at 1.89 to 2.05 Å, where La had 6 O at 2.42 to 2.50 Å (of which 2 O are now 3.73 to 3.79 Å away), and lies 1.0 Å off the site, and one O atom has moved 0.9 Å towards the defect's site. At a charge of +2, with two unpaired electrons and 65% of the atoms' spin on one Ir, it has 6 O at 1.94 to 2.17 Å, where La had 6 O at 2.42 to 2.50 Å.", "At a charge of −2 it or the atoms near it can rearrange, but the best such structure that was found misses being stable by 0.26 eV where it comes nearest: it has 4 O at 2.14 Å, where La had 6 O at 2.42 to 2.50 Å (of which 2 O are now 3.67 Å away), and lies 1.1 Å off the site.", "At a charge of +1 the defect can capture an electron from the conduction-band bottom, which frees 2.56 eV. The atoms then move, by 2.9 amu^½ Å in mass-weighted distance, and give 0.93 eV to phonons, so the emission peaks at 1.62 eV. Of that relaxation, 0.32 eV is the correction for the cell's size, mostly for the ions' polarisation beyond it. The motion and its forces are only those within the cell. By the forces that set off that motion, the phonons' mean energy is 65 meV, and so the Huang–Rhys factor is 14. That makes the band 0.58 eV wide at half its height in the cold, and 0.63 eV at 300 K. The two states' parabolas cross 0.71 eV up, which is the classical barrier to capture without light. Any error in HSE06's gap passes into these energies. Stiff modes rule the phonons' mean energy, so the Huang–Rhys factor is a lower bound. This isn't the light of a transition within Ir's own d or f shells, which wasn't calculated. In our tests of an earlier version of this method in GaN, emission peaks were 0.15 to 0.9 eV too low, or 4 to 26% of its gap.", "Where Ir has a partly filled d or f shell, its levels are less sure, since r²SCAN misplaces such a shell. Much of the conduction-band bottom lies on La, whose 4f levels r²SCAN misplaces, so the defect's levels are less sure than usual. That near the valence-band top, and at so high a charge, (+5/+4) may not lie in the gap at all, given the error of the correction for the cell's size. At a charge of +5 the correction for the cell's size is 1.3 eV. It takes the charge as a point, and hasn't been tested here at so high a charge, so what rests on that state is less sure than usual.", "The closed shell at a charge of −2 came out unstable beside a stable open one, from whose structure it may not have been started. So a lower form or spin of it may have been missed, and its energy and levels aren't settled.", "These numbers aren't settled, and are only for information. The charges that came out stable are +5, +4, +3, +2, +1, 0, −1, −3 and −4. With the Fermi level at the valence-band top, the formation energy came out at 9.15 eV at a charge of −2. Counted from the valence-band top, the runs put the level (−1/−3) at 3.29 eV.", "O₂ is taken as no richer than at 1000 K and 1 bar, and all else is at 0 K. With the Fermi level less than 1.12 eV above the valence-band top, or less than 0.86 eV below the conduction-band bottom, its energy is below zero, so it would form until it had pushed the Fermi level back.", "At a charge of +6, where it isn't stable, the last carriers may be the band's own, which only so small a cell holds near the defect. The size correction reaches 1.9 eV, so the energy at a charge of +6 and −4 is less sure. The level (+5/+4) lies inside r²SCAN's own valence band, and would leave the gap if it moved with that edge to HSE06's. The level (+4/+3) lies inside r²SCAN's own valence band, and would leave the gap if it moved with that edge to HSE06's. By this method, the last hole at a charge of +5 is bound hardly more deeply, if at all, than one that traps itself in the perfect crystal, which gains 0.36 eV with its self-interaction avoided. So it may belong or pass to the host, and that charge may not be stable. Its structure at a charge of +5, +4, −3 and −4 isn't described here, and may differ by bonds that are broken or made. HSE06 often makes so wide a gap too narrow, by a few tenths of an eV or, in the widest, by over 2 eV, so levels may lie further from one edge or both than is given, and one just inside the true gap may be missed. The edges' error also passes into the formation energies of charged states, and of those with a shallow or localised carrier.", "The chemical potentials rest on energies at 0 K in r²SCAN, by our DFT code, of the elements, the host and any competing phases, each relaxed within its symmetry and searched for lower magnetic states in small cells. Those phases were picked from lists of known and predicted crystals by earlier calculations and learned potentials' estimates, so one may have been missed. Unmeasured cells that seem to be only the host with a little of the guest weren't counted.", "The potentials depend on a compound of which our lists have no measured structure. If it isn't really so stable, the defect would usually cost less."], "on HSE06": ["Our DFT code then relaxed the perfect cell and 14 of the defect's structures in HSE06, on the same lattice. The perfect cell's atoms moved by up to 0.01 Å, which gained 0.01 eV, and the defect's structures were given the same moves beforehand. The valence-band top and the gap of 4.94 eV are HSE06's by our DFT code for the crystal's own cell, whose atoms were relaxed likewise, but on a k-mesh and with its symmetry kept. That widened the gap by 0.02 eV.", "The study in r²SCAN has these doubts. The closed shell at a charge of −2 came out unstable beside a stable open one, from whose structure it may not have been started. So a lower form or spin of it may have been missed, and its energy and levels aren't settled. But for a further hole, the hybrid started only from its structures and what those became in the other hybrid, so a level beside a charge of −2 isn't settled here either.", "At each structure's end our DFT code searched for a lower electronic state, with the net spin free. The atoms were held in that search, so it can miss a state that is lower only once they have moved. At a charge of +6 the state that counts is that search's, with opposed moments and no net spin, and lies 0.06 eV below the state with no net spin from which the search began, which is part of its gain on relaxing.", "At a charge of +5 the defect was also relaxed from the structure and spin that it first had in DD-RSH-CAM, which gave no clearly lower state that it holds tightly. At a charge of +4 the defect was also relaxed from the structure and spin that it first had in DD-RSH-CAM, which gave no clearly lower state that it holds tightly. At a charge of +1 the defect was also relaxed from this hybrid's state at a charge of 0, with a further hole put on another O nearby, which gave no clearly lower state with that hole trapped.", "As the Fermi level rises through the gap, the defect's charge seems to go from +4 to +3, then +2, then +1, then 0, then −1, then −3, then −4. (+4/+3) lies 0.45 eV above the valence-band top and 4.50 eV below the conduction-band bottom. (+3/+2) lies 1.44 eV above the valence-band top and 3.50 eV below the conduction-band bottom. (+2/+1) lies 1.84 eV above the valence-band top and 3.11 eV below the conduction-band bottom. (+1/0) lies 2.30 eV above the valence-band top and 2.64 eV below the conduction-band bottom. (0/−1) lies 3.16 eV above the valence-band top and 1.79 eV below the conduction-band bottom. (−1/−3) isn't settled, and came out 3.30 eV above the valence-band top and 1.64 eV below the conduction-band bottom. It takes more than one electron at once (negative U), and there the charge −2 lies 0.18 eV higher. (−3/−4) lies 4.24 eV above the valence-band top and 0.70 eV below the conduction-band bottom.", "Counting from the valence-band top, the study from r²SCAN's energies, in HSE06's gap of 4.92 eV on r²SCAN's structure, has (+5/+4) at 0.07 eV; (+4/+3) at 0.57 eV; (+3/+2) at 1.58 eV; (+2/+1) at 1.97 eV; (+1/0) at 2.37 eV; (0/−1) at 3.04 eV; (−1/−3) at 3.29 eV; (−3/−4) at 4.08 eV. Not all of that study's levels are settled.", "At a charge of 0, with two unpaired electrons and 67% of the atoms' spin on one Ir, it has 4 O at 1.87 to 2.04 Å, where La had 6 O at 2.42 to 2.50 Å (of which 2 O are now 3.75 to 3.82 Å away), and lies 1.0 Å off the site, and one O atom has moved 0.9 Å towards the defect's site. At a charge of −1, with one unpaired electron and 77% of the atoms' spin on one Ir, it has 4 O at 2.01 to 2.14 Å, where La had 6 O at 2.42 to 2.50 Å (of which 2 O are now 3.72 to 3.82 Å away), and lies 1.0 Å off the site. At a charge of +2, with two unpaired electrons and 62% of the atoms' spin on one Ir, it has 6 O at 1.92 to 2.16 Å, where La had 6 O at 2.42 to 2.50 Å.", "At a charge of −2 it can rearrange, but the best such structure that was found misses being stable by 0.18 eV where it comes nearest: it has 4 O at 2.14 Å, where La had 6 O at 2.42 to 2.50 Å (of which 2 O are now 3.72 Å away), and lies 1.2 Å off the site.", "The defect's own relaxation in HSE06 gained 0.48 eV at +6, 0.31 eV at +5, 0.15 eV at +4, 0.08 eV at +3, 0.05 eV at +2, 0.05 eV at +1, 0.03 eV at 0, 0.02 eV at −1, 0.02 eV at −2, 0.01 eV at −3 and 0.03 eV at −4.", "At a charge of +1 the defect can capture an electron from the conduction-band bottom, which frees 2.64 eV. The atoms then move, by 2.8 amu^½ Å in mass-weighted distance, and give 1.07 eV to phonons, so the emission peaks at 1.57 eV. Of that relaxation, 0.33 eV is the correction for the cell's size, mostly for the ions' polarisation beyond it. The motion and its forces are only those within the cell. By the forces that set off that motion, the phonons' mean energy is 68 meV, and so the Huang–Rhys factor is 16. That makes the band 0.63 eV wide at half its height in the cold, and 0.68 eV at 300 K. The two states' parabolas cross 0.57 eV up, which is the classical barrier to capture without light. Any error in HSE06's gap passes into these energies. Stiff modes rule the phonons' mean energy, so the Huang–Rhys factor is a lower bound. This isn't the light of a transition within Ir's own d or f shells, which wasn't calculated. This hybrid's light, as it's calculated here, wasn't checked against measurement.", "Where Ir has a partly filled d or f shell, its levels are less sure, since its starting structures and spins come from semilocal functionals, and a hybrid too can misplace such a shell. Much of the conduction-band bottom lies on La, whose 4f levels r²SCAN misplaces, so the defect's levels are less sure than usual.", "HSE06 often makes so wide a gap too narrow, by a few tenths of an eV or, in the widest, by over 2 eV, so levels may lie further from one edge or both than is given, and one just inside the true gap may be missed.", "The search can miss holes that are trapped on separate anions, and the hybrid was given a further start for them only where its notes say so, on one choice of atoms. So a state with several holes may lie lower than any here, by some tenths of an eV or more, which would move or add levels on the valence band's side.", "A further hole began with its spin parallel to the others. "], "on DD-RSH-CAM": ["Our DFT code then relaxed the perfect cell and 14 of the defect's structures in DD-RSH-CAM, on the same lattice. The perfect cell's atoms moved by up to 0.01 Å, which gained 0.02 eV, and the defect's structures were given the same moves beforehand. The valence-band top and the gap of 6.22 eV are DD-RSH-CAM's by our DFT code for the crystal's own cell, whose atoms were relaxed likewise, but on a k-mesh and with its symmetry kept. That widened the gap by 0.03 eV. DD-RSH-CAM's share of exact exchange falls from 100% at short range to 25% at long range, which is the inverse of the crystal's electronic permittivity, and is half way between at 0.4 Å.", "The study in r²SCAN has these doubts. The closed shell at a charge of −2 came out unstable beside a stable open one, from whose structure it may not have been started. So a lower form or spin of it may have been missed, and its energy and levels aren't settled. But for a further hole, the hybrid started only from its structures and what those became in the other hybrid, so a level beside a charge of −2 isn't settled here either.", "At each structure's end our DFT code searched for a lower electronic state, with the net spin free. The atoms were held in that search, so it can miss a state that is lower only once they have moved. At a charge of +6 that search didn't finish. At a charge of +5 the state that counts is that search's, with three unpaired electrons, and lies 0.16 eV below the state with one unpaired electron from which the search began, which is part of its gain on relaxing. At a charge of +4 the state that counts is that search's, with four unpaired electrons, and lies 0.08 eV below the state with two unpaired electrons from which the search began, which is part of its gain on relaxing.", "At a charge of +5 the defect was also relaxed from the structure and spin that it first had in HSE06, which gave no clearly lower state that it holds tightly. At a charge of +4 the defect was also relaxed from the structure and spin that it first had in HSE06, which gave no clearly lower state that it holds tightly. At a charge of +1 the defect was also relaxed from this hybrid's state at a charge of 0, with a further hole put on another O nearby, which gave no clearly lower state with that hole trapped.", "As the Fermi level rises through the gap, the defect's charge seems to go from +5 to +4, then +3, then +2, then +1, then 0, then −1, then −3, then −4. (+5/+4) lies 0.60 eV above the valence-band top and 5.61 eV below the conduction-band bottom. (+4/+3) lies 1.35 eV above the valence-band top and 4.86 eV below the conduction-band bottom. (+3/+2) lies 2.17 eV above the valence-band top and 4.05 eV below the conduction-band bottom. (+2/+1) lies 2.40 eV above the valence-band top and 3.82 eV below the conduction-band bottom. (+1/0) lies 3.15 eV above the valence-band top and 3.06 eV below the conduction-band bottom. (0/−1) lies 4.08 eV above the valence-band top and 2.14 eV below the conduction-band bottom. (−1/−3) isn't settled, and came out 4.16 eV above the valence-band top and 2.06 eV below the conduction-band bottom. It takes more than one electron at once (negative U), and there the charge −2 lies 0.27 eV higher. (−3/−4) lies 5.34 eV above the valence-band top and 0.88 eV below the conduction-band bottom.", "Counting from the valence-band top, the study from r²SCAN's energies, in HSE06's gap of 4.9 eV, has (+5/+4) at 0.07 eV; (+4/+3) at 0.57 eV; (+3/+2) at 1.58 eV; (+2/+1) at 1.97 eV; (+1/0) at 2.37 eV; (0/−1) at 3.04 eV; (−1/−3) at 3.29 eV; (−3/−4) at 4.08 eV. That puts (+5/+4) 4.85 eV, (+4/+3) 4.36 eV, (+3/+2) 3.34 eV, (+2/+1) 2.95 eV, (+1/0) 2.56 eV, (0/−1) 1.88 eV, (−1/−3) 1.63 eV and (−3/−4) 0.84 eV below HSE06's conduction-band bottom. Not all of that study's levels are settled.", "At a charge of +1, with three unpaired electrons and 63% of the atoms' spin on one Ir, it has 4 O at 1.85 to 1.93 Å, where La had 6 O at 2.41 to 2.49 Å (of which 2 O are now 3.65 to 3.69 Å away), and lies 0.9 Å off the site, and one O atom has moved 0.9 Å towards the defect's site. At a charge of −1, with one unpaired electron and 80% of the atoms' spin on one Ir, it has 4 O at 2.00 to 2.15 Å, where La had 6 O at 2.41 to 2.49 Å (of which 2 O are now 3.68 to 3.80 Å away), and lies 0.9 Å off the site. At a charge of +2, with two unpaired electrons and 65% of the atoms' spin on one Ir, it has 6 O at 1.89 to 2.14 Å, where La had 6 O at 2.41 to 2.49 Å, and 2 O atoms have moved 0.7 Å towards the defect's site. At a charge of +3, with three unpaired electrons and 60% of the atoms' spin on one Ir, it has 6 O at 1.89 to 2.01 Å, where La had 6 O at 2.41 to 2.49 Å.", "At a charge of −2 it can rearrange, but the best such structure that was found misses being stable by 0.27 eV where it comes nearest: it has 4 O at 2.13 to 2.15 Å, where La had 6 O at 2.41 to 2.49 Å (of which 2 O are now 3.70 Å away), and lies 1.1 Å off the site.", "The defect's own relaxation in DD-RSH-CAM gained 1.11 eV at +6, 0.82 eV at +5, 0.66 eV at +4, 0.21 eV at +3, 0.13 eV at +2, 0.14 eV at +1, 0.08 eV at 0, 0.08 eV at −1, 0.05 eV at −2, 0.03 eV at −3 and 0.05 eV at −4.", "At a charge of 0 the defect can capture a hole from the valence-band top, which frees 3.15 eV. The atoms then move, by 2.7 amu^½ Å in mass-weighted distance, and give 1.15 eV to phonons, so the emission peaks at 2.00 eV. Of that relaxation, 0.33 eV is the correction for the cell's size, mostly for the ions' polarisation beyond it. The motion and its forces are only those within the cell. By the forces that set off that motion, the phonons' mean energy is 66 meV, and so the Huang–Rhys factor is 18. That makes the band 0.65 eV wide at half its height in the cold, and 0.70 eV at 300 K. The two states' parabolas cross 0.87 eV up, which is the classical barrier to capture without light. Any error in DD-RSH-CAM's gap passes into these energies. Stiff modes rule the phonons' mean energy, so the Huang–Rhys factor is a lower bound. This isn't the light of a transition within Ir's own d or f shells, which wasn't calculated. This hybrid's light, as it's calculated here, wasn't checked against measurement.", "Where Ir has a partly filled d or f shell, its levels are less sure, since its starting structures and spins come from semilocal functionals, and a hybrid too can misplace such a shell. Much of the conduction-band bottom lies on La, whose 4f levels r²SCAN misplaces, so the defect's levels are less sure than usual. At a charge of +5 the correction for the cell's size is 1.6 eV. It takes the charge as a point, and hasn't been tested here at so high a charge, so what rests on that state is less sure than usual.", "The charge +2 is stable by only 0.11 eV, which is within this method's error, so it may not be stable at all. In the study in r²SCAN, the last hole at a charge of +5 is bound hardly more deeply, if at all, than one that traps itself in the perfect crystal, which gains 0.36 eV with its self-interaction avoided. So it may belong or pass to the host, and that charge may not be stable. In our tests on oxides of Zn, Cd or main-group metals, DD-RSH-CAM's gap was usually wider than the measured one, in nine of them by 0.7 eV on average. So this gap may be too wide, and levels may lie nearer one edge or both than is given.", "The search can miss holes that are trapped on separate anions, and the hybrid was given a further start for them only where its notes say so, on one choice of atoms. So a state with several holes may lie lower than any here, by some tenths of an eV or more, which would move or add levels on the valence band's side.", "A further hole began with its spin parallel to the others. "]}, "run_times": ["HSE06 single point, with a search for lower states, in our DFT code (80 atoms): 20 s on one H100.", "HSE06 relaxation, with a search for lower states, in our DFT code (80 atoms): 20 s on one H100.", "HSE06 band edges of the host in our DFT code (40 atoms): 65 s on 16 vCPUs (Intel Xeon).", "HSE06 relaxation of the host's own cell in our DFT code (40 atoms): 213 s on 8 vCPUs (Intel Xeon).", "HSE06 band edges of the host in our DFT code (40 atoms): 107 s on 8 vCPUs (AMD EPYC).", "HSE06 relaxation, with a search for lower states, in our DFT code, 14 runs (80 atoms): 1,057 to 14,966 s each on 8 vCPUs (AMD EPYC, Intel Xeon).", "DD-RSH-CAM single point, with a search for lower states, in our DFT code, 2 runs (80 atoms): 868 to 1,679 s each on 8 vCPUs (AMD EPYC).", "DD-RSH-CAM relaxation, with a search for lower states, in our DFT code, 15 runs (80 atoms): 792 to 30,610 s each on 8 vCPUs (AMD EPYC, Intel Xeon).", "DD-RSH-CAM band edges of the host in our DFT code (40 atoms): 56 s on 16 vCPUs (AMD EPYC).", "DD-RSH-CAM relaxation of the host's own cell in our DFT code (40 atoms): 200 s on 8 vCPUs (AMD EPYC).", "DD-RSH-CAM band edges of the host in our DFT code (40 atoms): 292 s on 8 vCPUs (Intel Xeon).", "HSE06 single point, with a search for lower states, in our DFT code (80 atoms): 2,357 s on 8 vCPUs (AMD EPYC).", "HSE06 single point of a reference in our DFT code, 2 runs (1 to 4 atoms): 20 to 67 s each on 8 vCPUs (AMD EPYC).", "r²SCAN single point, with a search for lower states, in our DFT code, 10 runs (80 atoms): 128 to 238 s each on 8 vCPUs (AMD EPYC, Intel Xeon).", "r²SCAN single point of a reference in our DFT code, 2 runs (1 to 4 atoms): 5 to 20 s each on 8 vCPUs (AMD EPYC, Intel Xeon).", "G₀W₀ of the host in our DFT code (40 atoms): 45 s on 16 vCPUs (AMD EPYC).", "G₀W₀ of a doped supercell in our DFT code (80 atoms): 196 s on 16 vCPUs (AMD EPYC)."]}